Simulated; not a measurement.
{"formula": "Sr2GaSiP", "space_group": "P2_1/m", "property": "point defect", "of": {"defect": "Ga vacancy"}, "method": {"name": "r²SCAN+rVV10 supercell at one k-point, searched from several starting structures in PBEsol, corrected for its size, and set against HSE06's band edges", "program": "VASP 6.6.1, with our DFT code for the band edges and the permittivity, and pydefect 0.10.1 for the correction"}, "notes": ["Charges from +3 to −3 were calculated, in a supercell of 50 atoms whose images lie 10.9 Å apart. There, at one mean-value k-point, away from Γ, VASP relaxed 32 defect structures with PBEsol, and then, with r²SCAN+rVV10, the best at each charge that the defect held. A relaxation stops, often at its first step in the second functional, once it is predicted to gain under 4 meV more in the first or 8 meV in the second, and that gain is counted. One that runs out of steps may have up to 50 meV left. The size correction (after Kumagai and Oba) uses a static permittivity of 17 to 26 by axis.", "At a charge of −1 or above, the vacancy's holes can bond the anions around it in many ways. So further starting structures brought those anions together, or moved one towards the empty site. The most promising new structures, if any, were also relaxed in r²SCAN+rVV10, and count where it finds them clearly lower. A still lower one isn't ruled out.", "Only the nearest neighbours are listed, so longer bonds may be left out."], "caution": "Some of these results are doubtful; see the notes after them.", "structure": {"cell": {"a": 7.446, "b": 4.199, "c": 9.317, "beta": 107.5}, "sites": [["Sr", "2e", 0.1842, 0.25, 0.4029], ["Sr", "2e", 0.231, 0.25, 0.964], ["Ga", "2e", 0.5024, 0.25, 0.7344], ["Si", "2e", 0.68, 0.25, 0.3004], ["P", "2e", 0.823, 0.25, 0.8232]], "relaxed_in": "r²SCAN+rVV10", "starting_structure": "a calculated one from the Alexandria database"}, "values": {"host_band_gap_eV": 0.44, "stable_charges": [1, 0], "transition_levels": [{"charges": "+1/0", "above_valence_band_eV": 0.43, "below_conduction_band_eV": 0.01, "kind": "shallow donor"}], "formation_energy_with_fermi_level_at_valence_band_top_eV": {"+2": 0.57, "+1": 0.27, "0": 0.7}, "formation_energy_with_fermi_level_in_mid_gap_eV": 0.49, "growth_for_these_energies": {"favours_the_defect": "most", "chemical_potentials_from_elements_at_0_K_eV": {"Ga": -0.53}, "in_equilibrium_with": ["the phases into which the crystal would decompose, in its place", "solid Sr₃P₂ from the Materials Project", "solid SrGaSi from the Materials Project", "solid Sr₂Ga₃Si from OQMD", "solid Sr₄SiP₄ from the Materials Project"]}}, "ground_state": {"method": "r²SCAN+rVV10", "program": "our DFT code", "energy_above_hull_meV_per_atom": 102, "magnetic_order": "none"}, "notes_on_the_results": {"notes": ["Aligned by the mean electrostatic potential, HSE06's valence-band top lies 0.21 eV below r²SCAN+rVV10's, and its conduction-band bottom 0.11 eV above r²SCAN+rVV10's, whose gap is 0.12 eV with the supercell's settings. Unless it is said below, a deep level stays put while those edges move, so its depth changes by that edge's shift.", "The level (+1/0) is shallow: no deeper state of its electron was found by a search that began in PBEsol, and a hydrogen-like model with a calculated band mass of 0.42 free-electron masses binds it by roughly 0.013 eV.", "At a charge of +1, one P atom nearby moves 2.0 Å, into the empty site, and then has 2 Si at 2.43 Å.", "These energies put the crystal 102 meV per atom above its competing phases of other formulas, so it is taken as level with them, which narrows the chemical potentials' range or fixes them.", "These numbers aren't settled, and are only for information. With the Fermi level at the valence-band top, the formation energy came out at 1.54 eV at a charge of +3.", "With the Fermi level at the valence-band top, the formation energy is 2.32 eV at a charge of −1, 2.95 eV at −2 and 3.78 eV at −3. By these runs those charges are never stable, and in a larger cell the defect may not keep them.", "No growth is in equilibrium with so unstable a crystal. Its own atoms' chemical potentials are on average 0.10 eV higher than those that are used, and one element's may be many times that, which would shift the formation energies, but not the levels.", "The remaining notes are on the crystal's structure and ground state.", "In r²SCAN+rVV10, a gap as narrow as this crystal's is often half the real one, or less."], "on_the_method": {"known_error": "This sort of defect wasn't checked systematically, but donors' levels deeper than 0.1 eV were 0.4 eV from measured ones on average, and anion vacancies' 0.6 eV; formation energies were 0.5 eV off for Schottky and Frenkel pairs, nearly all in halides, and a like calculation of neutral oxygen vacancies was 0.8 eV off."}}, "run_times": {"this_property": ["Our DFT code, r²SCAN single point, 2 runs (10 atoms): 6 s (36 k-points) and 14 s (144 k-points) on 4 vCPUs (AMD EPYC).", "Our DFT code, r²SCAN single point with band energies (10 atoms, 90 k-points, bands at 157 k-points): 9 s on 16 vCPUs (AMD EPYC).", "Our DFT code, r²SCAN single point with band energies, 2 runs (10 atoms): 15 s (90 k-points, bands at 35 k-points) and 36 s (72 k-points, bands at 4 k-points) on 4 vCPUs.", "Our DFT code, HSE06 single point with band energies, 4 runs (10 atoms, 70 k-points): from 1.9 min (bands at 4 k-points) to 9.0 min (bands at 8 k-points) on 16 vCPUs, summing to 18 min.", "Our DFT code, r²SCAN DFPT Γ-point phonons, permittivity and Born charges with their ground state (10 atoms, 144 k-points, further k-points of its own for the field's response): 3.4 min on 16 vCPUs (AMD EPYC).", "pydefect, finite-size charge corrections, 34 runs: 2 s each on 4 vCPUs, summing to 68 s.", "Its runs, timed or not, include those on the perfect crystal, and any on an element, but not those behind its hull of competing phases."]}}